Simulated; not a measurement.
{"formula": "Hf4VBi2", "space_group": "I4/mcm", "property": "electric field gradients and quadrupole couplings", "method": {"name": "r²SCAN", "program": "dft", "known_error": "In our tests on 74 crystals, 83 quadrupole couplings of various elements lay typically 10% from the measured ones, and within 25% four times in five, though small ones can be far off."}, "notes": ["The gradients are for atoms at rest. Vzz is the tensor's principal value of largest size. A coupling is the size of eQVzz/h, for the isotope's tabulated quadrupole moment Q (Stone, IAEA, INDC(NDS)-0833, 2021, and for Bi arXiv:2503.19488). The gradients are calculated with harder PAW data than usual, which can change the gradients at elements other than Bi by about a tenth.", "Spin–orbit coupling is left out, which can move the gradients at and beside Hf and Bi. In our tests it moved some heavy elements' by next to nothing, and Bi's in Bi₂Se₃ by over half."], "caution": "Some of these results are doubtful; see the notes after them.", "structure": {"cell": {"a": 11.05, "c": 5.454}, "sites": [["Hf", "16k", 0.0813, 0.1954, 0], ["V", "4a", 0, 0, 0.25], ["Bi", "8h", 0.1401, 0.6401, 0]], "relaxed_in": "r²SCAN", "starting_structure": "a guess, made by putting other elements into another crystal's structure, and relaxing or resizing it with learned potentials"}, "values": {"sites": {"Hf": {"Vzz_1e21_V_per_m2": 8.88, "asymmetry": 0.57, "isotope": "177Hf", "quadrupole_coupling_size_MHz": 723, "highest_NQR_line_MHz": 150}, "V": {"Vzz_1e21_V_per_m2": -2.19, "asymmetry": 0.0, "isotope": "51V", "quadrupole_coupling_size_MHz": 2.75, "highest_NQR_line_MHz": 0.589}, "Bi": {"Vzz_1e21_V_per_m2": 31.4, "asymmetry": 0.43, "Vzz_axis": "along c", "isotope": "209Bi", "quadrupole_coupling_size_MHz": 320, "highest_NQR_line_MHz": 52.6}}}, "ground_state": {"method": "r²SCAN", "program": "dft", "energy_above_hull_meV_per_atom": 0, "magnetic_order": "none"}, "notes_on_the_results": {"notes": ["By Löwdin's projections, Bi's p orbital along the axis of Vzz holds 1.21 electrons, and the two across it 1.26 each on average. These counts move charge from anions to cations, so they compare only between sites with like neighbours, and to about 0.03 electron. In our tests an imbalance of under 0.2 electron followed the gradient poorly.", "At Hf and V, a coarser mesh of k-points may change the gradient by up to a quarter, or by 0.04 × 10²¹ V/m² where it is small."]}, "run_times": {"this_property": ["r²SCAN single point with electric field gradients (14 atoms, 648 k-points, 800 eV cutoff): 44 s on 16 vCPUs (AMD EPYC).", "r²SCAN single point with electric field gradients (14 atoms, 320 k-points, 800 eV cutoff): 2.6 min on 4 vCPUs (Intel Xeon).", "r²SCAN single point (14 atoms, 320 k-points): 1.7 min on 4 vCPUs (Intel Xeon).", "Together these used 29 vCPU-minutes."]}}